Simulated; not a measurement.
{"formula": "CaSc2S4", "space_group": "Pnma", "property": "point defect", "of": {"defect": "Zr on Sc's site", "site": ["Sc", "4c", 0.0857, 0.25, 0.9033]}, "method": {"name": "HSE06 supercell at one k-point, with the atoms held where r²SCAN left them after a search in PBEsol, and corrected for its size", "program": "VASP 6.6.1, with our DFT code for the band gap and the permittivities, and pydefect 0.10.1 for the correction"}, "notes": ["Charges from +1 to −1 were calculated, in a supercell of 84 atoms whose images lie 11.2 Å apart. There, at one mean-value k-point, away from Γ, VASP relaxed twelve defect structures with PBEsol, and then, with r²SCAN, the best at each charge that the defect held. A relaxation stops, often at its first step in the second functional, once it is predicted to gain under 4 meV more in the first or 8 meV in the second, and that gain is counted. One that runs out of steps may have up to 50 meV left. The size correction (after Kumagai and Oba) uses a static permittivity of 17.9 to 20.0 by axis. Of two sites it is on the one that is lowest at a charge of +1, by 0.08 eV in PBEsol. Its other charges were started only there, and on another site its levels may differ.", "Only the nearest neighbours are listed, so longer bonds may be left out.", "The remaining notes are on the crystal's structure and ground state.", "The gap in r²SCAN is typically 20 to 30% too narrow, by our tests."], "caution": "Some of these results are doubtful; see the notes after them.", "structure": {"cell": {"a": 11.541, "b": 3.735, "c": 13.491}, "sites": [["Ca", "4c", 0.2399, 0.25, 0.1668], ["Sc", "4c", 0.0574, 0.25, 0.3879], ["Sc", "4c", 0.0857, 0.25, 0.9033], ["S", "4c", 0.0916, 0.25, 0.5748], ["S", "4c", 0.298, 0.25, 0.831], ["S", "4c", 0.3747, 0.25, 0.533], ["S", "4c", 0.4668, 0.25, 0.285]], "relaxed_in": "r²SCAN", "starting_structure": "a measured one from the Crystallography Open Database"}, "values": {"host_band_gap_eV": 2.27, "stable_charges": [1, 0], "transition_levels": [{"charges": "+1/0", "above_valence_band_eV": 2.1, "below_conduction_band_eV": 0.16}]}, "ground_state": {"method": "r²SCAN", "program": "our DFT code", "energy_above_hull_meV_per_atom": 0, "magnetic_order": "none"}, "notes_on_the_results": {"notes": ["VASP then ran HSE06 on three of the defect's structures and on the perfect cell, with the atoms held. Those are the states that were stable in r²SCAN or might become so, with any other spin that lay lowest in PBEsol but that neither of the two could hold, and the hybrid hasn't tested any other charge. The valence-band top is the perfect cell's highest level, moved by r²SCAN's step from its k-point to the true top, and the gap of 2.3 eV is HSE06's by our DFT code.", "As the Fermi level rises through the gap, the defect's charge goes from +1 to 0. (+1/0) lies 2.10 eV above the valence-band top and 0.16 eV below the conduction-band bottom. No negative state was found to be stable in the gap.", "Counting from the valence-band top, the study from r²SCAN's energies, in the same gap, has (+1/0) at 1.99 eV.", "At a charge of +1, it has 6 S at 2.51 to 2.62 Å, where Sc had 6 S at 2.53 to 2.64 Å. At a charge of 0, with one unpaired electron and 55% of the atoms' spin on one Zr, it has 6 S at 2.55 to 2.64 Å, where Sc had 6 S at 2.53 to 2.64 Å.", "Where Zr has a partly filled d or f shell, its levels are less sure, since its structures and spins come from semilocal functionals, and a hybrid too can misplace such a shell. At a charge of −1 the extra electrons spread widely from each of the search's usual starting structures that settled in PBEsol, whose conduction band lies too low. So four distorted starting structures were relaxed again at a k-point where that band lies 0.36 eV higher. None gave a settled structure with those electrons localised in the gap. A DX centre isn't ruled out."], "on_the_method": {"known_error": "Twenty donors' levels were 0.13 eV from measured ones on average, but the eight deeper than 0.1 eV were 0.3 off and the worst 1.2."}}, "run_times": {"this_property": ["Our DFT code, r²SCAN single point (28 atoms, 20 k-points): 19 s on 4 vCPUs (Intel Xeon 6975P-C).", "Our DFT code, HSE06 single point with band energies (28 atoms, 24 k-points, bands at 2 k-points): 3.5 min on 32 vCPUs (AMD EPYC).", "Our DFT code, r²SCAN single point with band energies (28 atoms, 48 k-points, bands at 4 k-points): 11 s on 16 vCPUs (AMD EPYC).", "Our DFT code, r²SCAN DFPT Γ-point phonons, permittivity and Born charges with their ground state (28 atoms, 24 k-points, further k-points of its own for the field's response): 3.0 min on 16 vCPUs (AMD EPYC).", "pydefect, finite-size charge corrections, 20 runs: 2 to 4 s each on 4 vCPUs, summing to 47 s.", "Its runs, timed or not, include those on the perfect crystal, and the semilocal search for the defect's structures."]}}